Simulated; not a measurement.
{"formula": "Y4CuAg2Al", "space_group": "R-3m", "property": "optical response and colour of a metal", "method": {"name": "r²SCAN", "program": "dft", "known_error": "In our tests on 21 metals, its reflectance near 633 nm missed the measured one by 4 percentage points in the median, but by 19 to 28 in copper, TiN and AuAl₂, and in an earlier test by 38 in VN."}, "notes": ["The spectrum is that of independent particles, without local fields or spin–orbit coupling. The free electrons' damping isn't calculated, but taken as 0.1 eV. The transitions between bands are smeared by 0.1 eV, and their lifetimes, which would smooth peaks and dips, are left out.", "A reflectance is a flat surface's at normal incidence, and the colour is that of its mirror reflection in daylight. They and ε are means over polarisations. The film is free-standing and has that mean ε, and the sunlight is AM1.5G. The sphere is far smaller than the wavelength, and a value for a range is a mean over photon energy. The dip is the lowest clear local minimum from 390 to 750 nm, and its place is only rough.", "r²SCAN puts the filled d bands of Ag too high, so any transitions from them begin too low, in a true metal by some tenths of an eV.", "The lowest plasmon is taken as the first energy at which ε₁ rises through zero with an ε₂ under 2, or under 5 if that zero is sharp. The strongest peak of energy loss can lie far higher. Over 8 eV ε₁ often grazes zero, so the plasmon can be many eV wide, and another zero could have counted. Its energy hasn't been tested against measurement."], "values": {"unscreened_plasma_energy_of_free_electrons_eV": 3.62, "polarisation_of_plasmon_and_onset": "none, as they are those of the mean ε", "lowest_plasmon_eV": 11.88, "interband_onset_eV": null, "reflectance_percent": {"450 nm": 40, "550 nm": 44, "633 nm": 48, "650 nm": 48}, "permittivity_at_633_nm": {"ε1": -1.1, "ε2": 12}, "dip_in_reflectance": {"wavelength_nm": 420, "reflectance_percent": 39}, "interband_ε2": {"0.5 eV": 69, "0.75 eV": 31, "1 eV": 19, "1.25 eV": 15, "1.5 eV": 13, "2 eV": 12, "3 eV": 10, "5 eV": 5.1}, "plasmonic_quality_−ε1/ε2_at_633_nm": 0.09, "colour_CIELAB": {"L*": 72, "a*": 2, "b*": 5, "C*": 5}, "sunlight_absorbed_by_an_opaque_piece_percent": 45, "daylight_through_a_10_nm_film_percent": 38, "width_of_hyperbolic_range_eV": 0.0, "absorption_of_a_small_sphere_in_water_um2_per_um3": {"400 to 700 nm": 21, "700 to 1350 nm": 8.9}, "mean_interband_ε2_from_800_to_2500_nm": 25}, "structure": {"cell": {"a": 5.083, "c": 24.807}, "sites": [["Y", "6c", 0, 0, 0.1204], ["Y", "6c", 0, 0, 0.3711], ["Cu", "3a", 0, 0, 0], ["Ag", "6c", 0, 0, 0.2446], ["Al", "3b", 0, 0, 0.5]], "relaxed_in": "r²SCAN", "starting_structure": "a calculated one from the Alexandria database"}, "ground_state": {"method": "r²SCAN", "program": "dft", "energy_above_hull_meV_per_atom": 26, "magnetic_order": "none"}, "notes_on_the_results": {"notes": ["The free electrons' plasma energy is 3.62 eV (3.6 across c and 3.7 along c). The mean ε₁ first rises through zero at 2.30 eV, but with an ε₂ of 11 that is too damped to count as a plasmon. The lowest zero that is sharp, or has little loss, is the plasmon at 11.88 eV.", "Up to 8 eV, the mean ε₂ of the transitions between bands has a local peak of 6.2 at 5.7 eV. It is already over 1 at 0.3 eV, the lowest energy that is looked at, so no onset is given. A clear window, in which it stays under 1 just above the plasmon, is looked for only where the plasmon lies under 5 eV.", "Between 0.5 and 5 eV, a small sphere of it in water absorbs with its most prominent peak at 4.88 eV, where its cross-section for each volume is 89 μm² per μm³ and ε is −1.9 + 4.9i for the polarisation that absorbs most. The sphere's plasmon needs ε₁ near −3.5 and a small ε₂.", "From 5.25 eV to 5.46 eV, ε₁ is negative for one polarisation and positive for another, and that is the widest of several such stretches. But to count as hyperbolic it has to be larger in size than ε₂ in both, and no such range is 0.05 eV wide. Within that stretch it comes nearest at 5.28 eV, where ε is −0.16 + 5.5i across c and 0.15 + 5.1i along c."]}, "run_times": {"this_property": ["r²SCAN single point with independent-particle optics (8 atoms, 392 k-points, 126 bands, k·p interpolation between the k-points): 75 s on 4 vCPUs (AMD EPYC)."]}}